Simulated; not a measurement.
{"formula": "Sm2MgIrO6", "space_group": "P2_1/c", "property": "Bader charges", "method": {"name": "r²SCAN, with Bader's analysis of the density", "program": "our DFT code", "known_error": "In our tests on ten compounds of lanthanides with 4f in the core, our DFT code's charge on the lanthanide was 0.03 to 0.08 e higher than VASP's, and no other element's differed by more."}, "notes": ["A Bader charge is not an oxidation state: in a salt it's usually smaller, and in an alloy it also counts how the atoms share the space.", "Our own script averages the atoms' charges, and gives any maximum of the density on a bond between two like atoms of a non-metal or metalloid to those atoms.", "The values leave out spin–orbit coupling.", "The remaining notes are on the crystal's structure and ground state.", "Sm is calculated as trivalent, with its 4f electrons held in the core, so their moment and levels are left out. Its PAW file is pslibrary's, regenerated with an added f projector that was set by agreement with VASP.", "Sm's empty 4f level may really lie below the conduction band, and narrow the gap.", "The ground state's values with spin–orbit coupling are our DFT code's without it, plus the changes that VASP finds in r²SCAN, since our DFT code can't add it with our PAW files that hold 4f electrons in the core.", "The magnetic orders were compared without spin–orbit coupling, which is strong on Ir, and can change which is lowest.", "r²SCAN can choose the wrong magnetic order, or give one to a crystal that really has none."], "caution": "The crystal's structure or ground state is in some doubt; see the notes after the results.", "values": {"mean_charges_e": {"Sm": 2.2, "Mg": 1.75, "Ir": 1.69, "O": -1.31}, "mean_basin_volumes_Å3": {"Sm": 14.7, "Mg": 4.4, "Ir": 11.9, "O": 12.2}}, "structure": {"cell": {"a": 5.386, "b": 5.723, "c": 9.399, "beta": 125.06}, "sites": [["Sm", "4e", 0.27, 0.0689, 0.748], ["Mg", "2a", 0, 0, 0], ["Ir", "2d", 0.5, 0, 0.5], ["O", "4e", 0.1487, 0.0311, 0.2528], ["O", "4e", 0.2473, 0.7011, 0.0547], ["O", "4e", 0.3659, 0.2044, 0.053]], "relaxed_in": "r²SCAN", "starting_structure": "a calculated one from the Materials Project"}, "ground_state": {"method": "r²SCAN", "program": "our DFT code", "energy_above_hull_meV_per_atom": 0, "magnetic_order_without_4f_moments": "antiferromagnetic"}, "notes_on_the_results": {"notes": ["The remaining notes are on the crystal's structure and ground state.", "The ground state's band edges weren't searched for again with spin–orbit coupling, so its gap with that may be too wide.", "Without a U, the gap in r²SCAN of a compound with moments on an open d shell can be several times too narrow.", "Spin–orbit coupling takes the ground state's largest spin moment from 0.45 to 0.28 μB, as VASP has it in r²SCAN."]}, "run_times": {"this_property": ["Our DFT code, r²SCAN single point with Bader charges (40 atoms, 96 k-points, spin-polarised): 59 s on 16 vCPUs (AMD EPYC)."]}}